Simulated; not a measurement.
{"formula": "Ba2Pd6GaGe", "space_group": "C2/m", "property": "relaxed structure and formation energy", "method": {"name": "r²SCAN", "program": "dft", "known_error": "On alloys and other crystals with few anions or none in our tests, it missed measured formation enthalpies by 0.05 eV per atom and volumes by 1.5% on average. Its competing phases and elements may have used any of our builds. Put on one zero, their energies agreed within 0.13 meV per atom in nine of ten, but about one magnetic run in fifty ended in another state."}, "notes": ["A learned potential took the relaxation's first steps, and DFT finished it. No distortion of lower symmetry was looked for, except any that an order of spins or orbitals brings, so the crystal may be unstable against one.", "The hull is built from a list of measured and predicted phases of these elements, in the same method. Most of those were relaxed by a learned potential and then loosely by DFT, which in a few left the potential's cell as it was.", "In our tests the cohesive energies of 22 transition metals missed by 0.4 eV per atom on average, and a compound carries its elements' errors in proportion.", "The states at the Fermi level are averaged over about 0.1 eV.", "A label such as Pd1 counts that element's sites, in the structure's order.", "Our list of phases has no other structure of this formula, so none was compared."], "structure": {"cell": {"a": 12.297, "b": 5.741, "c": 8.146, "beta": 130.63}, "sites": [["Ba", "4i", 0.2541, 0, 0.8057], ["Pd", "4i", 0.249, 0, 0.3695], ["Pd", "8j", 0.0297, 0.2449, 0.2858], ["Ga", "2a", 0, 0, 0], ["Ge", "2d", 0, 0.5, 0.5]], "relaxed_in": "r²SCAN", "before_relaxation": {"source": "a calculated one from the Alexandria database", "space_group": "C2/m", "cell": {"a": 12.385, "b": 5.821, "c": 8.195, "beta": 130.44}, "sites": [["Ba", "4i", 0.2547, 0, 0.8047], ["Pd", "4i", 0.2493, 0, 0.3717], ["Pd", "8j", 0.0283, 0.2447, 0.285], ["Ga", "2a", 0, 0, 0], ["Ge", "2d", 0, 0.5, 0.5]]}}, "values": {"formation_energy_eV_per_atom": -0.657, "energy_above_hull_meV_per_atom": 33, "cohesive_energy_eV_per_atom": 4.2, "band_gap_eV": 0.0, "states_at_fermi_level_per_eV_per_atom": 0.36, "unenhanced_sommerfeld_coefficient_mJ_per_K2_per_mol_of_atoms": 0.86, "density_g_per_cm3": 8.03, "volume_Å3_per_atom": 21.82, "magnetic_order": "none", "dimensions_of_bonding": 3, "is_polar": false, "nearest_neighbours_Å": {"Pd–Ge": 2.48, "Pd–Ga": 2.53, "Ba–Pd": 3.19}, "neighbours": {"Ba": "11 Pd at 3.19 to 3.51 Å and 2 Ga at 3.70 Å", "Pd1": "1 Ge at 2.53 Å, 1 Ga at 2.54 Å, 4 Pd (2 at 2.71 and 2 at 2.74 Å) and 3 Ba (2 at 3.19 and 1 at 3.51 Å)", "Pd2": "1 Ge at 2.48 Å, 1 Ga at 2.53 Å, 4 Pd at 2.71 to 2.93 Å and 4 Ba (1 at 3.36, 1 at 3.42 and 2 at 3.51 Å)", "Ga": "6 Pd (4 at 2.53 and 2 at 2.54 Å) and 4 Ba at 3.70 Å", "Ge": "6 Pd (4 at 2.48 and 2 at 2.53 Å)"}, "shortest_distances_of_other_pairs_Å": {"Ba–Ge": 3.75}, "lowest_mixture_of_other_formulas": [{"formula": "BaPd3Ge", "space_group": "I4_1md", "share_of_atoms": 0.5, "formation_energy_eV_per_atom": -0.681, "structure_is_by_analogy": true}, {"formula": "BaPd2", "space_group": "Fd-3m", "share_of_atoms": 0.2, "formation_energy_eV_per_atom": -0.648, "structure_is_from": "the Materials Project"}, {"formula": "BaPd3Ga2", "space_group": "Imma", "share_of_atoms": 0.2, "formation_energy_eV_per_atom": -0.776, "structure_is_from": "our own calculations"}, {"formula": "Pd2Ga", "space_group": "Pnma", "share_of_atoms": 0.1, "formation_energy_eV_per_atom": -0.645, "structure_is_from": "the Materials Project"}], "energy_above_that_mixture_meV_per_atom": 33}, "notes_on_the_results": {"notes": ["The formation energy is relative to bcc Ba, fcc Pd (ferromagnetic in r²SCAN, unlike the real metal; the moments lower that metal by about 10 meV per Pd atom), α-Ga and diamond Ge.", "No lower state came from starting with parallel spins."]}, "run_times": {"relaxation_and_ground_state": ["The learned potential PET-MAD, first guess at the structure, which DFT may not use (10 atoms): 13 s on 4 vCPUs (AMD EPYC).", "r²SCAN single point, 2 runs (10 atoms): 12 s (144 k-points, light settings) and 14 s (45 k-points, spin-polarised) on 4 vCPUs (AMD EPYC).", "r²SCAN single point, 3 runs (10 atoms): from 8 s (144 k-points, spin-polarised, light settings) to 16 s (486 k-points) on 16 vCPUs (AMD EPYC), summing to 33 s.", "r²SCAN relaxation (10 atoms, 180 k-points, 5 steps): 14 s on 16 vCPUs (AMD EPYC).", "r²SCAN single point with band energies (10 atoms, 200 k-points, bands at 300 k-points): 25 s on 16 vCPUs (AMD EPYC).", "Together these used 22 vCPU-minutes."]}}